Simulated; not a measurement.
{"formula": "Mn2CrSe3S", "space_group": "Cm", "property": "magnetic ground state among collinear orders", "method": {"name": "r²SCAN", "program": "dft", "known_error": "On metals of V to Ni other than oxides and halides in our tests, it told rightly whether a magnet has a net moment or is an antiferromagnet in 82 of 96, made strong magnets' net moments 14% too large on average, and gave moments to 13 of 22 that have no magnetic order. Its competing phases and elements may have used one too. Put on one zero, their energies agreed within 0.13 meV per atom in nine of ten, but about one magnetic run in fifty ended in another state."}, "notes": ["The moments are spins alone, and a site's is that within a sphere whose radius is about 0.4 of its atom's shortest bond.", "A label such as Mn1 counts that element's sites, in the structure's order.", "Without a U, r²SCAN can turn an insulating sulfide or selenide with moments into a metal, as r²SCAN did GaV₄S₈ in our tests, though most such metals had no gap in HSE06 either.", "r²SCAN can give a metal moments that are too large, or that the real one lacks, and can choose the wrong order."], "caution": "Some of these results are doubtful; see the notes after them.", "structure": {"cell": {"a": 13.532, "b": 3.656, "c": 6.338, "beta": 117.81}, "sites": [["Mn", "2a", 0, 0, 0], ["Mn", "2a", 0.2638, 0, 0.2138], ["Cr", "2a", 0.5205, 0, 0.4701], ["Se", "2a", 0.1412, 0, 0.445], ["Se", "2a", 0.6255, 0, 0.9292], ["Se", "2a", 0.8985, 0, 0.5287], ["S", "2a", 0.3958, 0, 0.0519]], "relaxed_in": "r²SCAN", "starting_structure": "a calculated one, made by putting other elements into a structure from the Materials Project or the Crystallography Open Database and relaxing it with the learned potential PET-OMat"}, "values": {"magnetic_order": "antiferromagnetic", "kind_of_order_is_decided_in_this_method": true, "net_moment_μB_per_formula_unit": 0.0, "site_moments_μB": {"Mn1": [3.84, -3.84], "Mn2": [4.08, -4.08], "Cr": [2.72, -2.72], "Se3": [0.03, -0.03]}, "list_of_orders": [{"order": "the ground state's order (spins opposed in all of the Cr–Mn2 pairs at 3.14 Å, all of the Mn1–Mn2 pairs at 3.19 Å, half of the Cr–Mn1 pairs at 3.47 Å, half of the Mn1–Mn2 pairs at 4.44 Å, none of the Cr–Mn2 pairs at 4.85 Å, half of the Mn1–Mn2 pairs at 4.86 Å, none at 4.88 Å and none of the Cr–Mn1 pairs at 5.70 Å)", "energy_meV_per_magnetic_atom": -4.1}, {"order": "parallel spins", "energy_meV_per_magnetic_atom": 0}, {"order": "spins opposed in all of the Cr–Mn2 pairs at 3.14 Å, none of the Mn1–Mn2 pairs at 3.19 Å, none of the Cr–Mn1 pairs at 3.47 Å, all of the Mn1–Mn2 pairs at 4.44 Å, all of the Cr–Mn2 pairs at 4.85 Å, all of the Mn1–Mn2 pairs at 4.86 Å, none at 4.88 Å and all of the Cr–Mn1 pairs at 5.70 Å", "energy_meV_per_magnetic_atom": 3.9}, {"order": "Cr opposed to Mn (spins opposed in all of the Cr–Mn2 pairs at 3.14 Å, none of the Mn1–Mn2 pairs at 3.19 Å, all of the Cr–Mn1 pairs at 3.47 Å, none of the Mn1–Mn2 pairs at 4.44 Å, all of the Cr–Mn2 pairs at 4.85 Å, none of the Mn1–Mn2 pairs at 4.86 Å, none at 4.88 Å and all of the Cr–Mn1 pairs at 5.70 Å)", "energy_meV_per_magnetic_atom": 4.8}]}, "ground_state": {"method": "r²SCAN", "program": "dft", "energy_above_hull_meV_per_atom": 41}, "notes_on_the_results": {"notes": ["By their coarse meshes of k-points, the list's energies can be several meV off.", "Spins are opposed in all of the Cr–Mn2 pairs at 3.07 Å and in all of the Mn1–Mn2 pairs at 3.17 Å.", "This is the lowest state found from 25 collinear starts. The list's distances and energies, per Mn or Cr atom, are from rougher runs with fewer k-points, on the structure relaxed from parallel spins. With the two compared states relaxed and with the full k-points, this state lies 21 meV per Mn or Cr atom below parallel spins. The list leaves out further states, from +8.5 up.", "In its magnetic order, a distortion strains the crystal by up to 1.4% and shifts atoms by up to 0.05 Å, which is averaged out in the structure that is given. Before that averaging, Mn1 has 2 S at 2.38 and 2.46 Å."]}}